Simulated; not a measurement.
{"formula": "V2Pd9Sb", "space_group": "P4/mmm", "property": "magnetic ground state among collinear orders", "method": {"name": "r²SCAN", "program": "dft", "known_error": "On metals of V to Ni other than oxides and halides in our tests, it told rightly whether a magnet has a net moment or is an antiferromagnet in 82 of 96, made strong magnets' net moments 14% too large on average, and gave moments to 13 of 22 that have no magnetic order. Its competing phases and elements may have used any of our builds. Put on one zero, their energies agreed within 0.13 meV per atom in nine of ten, but about one magnetic run in fifty ended in another state."}, "notes": ["The moments are spins alone, and a site's is that within a sphere whose radius is about 0.4 of its atom's shortest bond.", "The values with spin–orbit coupling rest on a further run, with no atom moved and the spins started along c. All the others leave it out.", "Plain r²SCAN's moments in the antiferromagnetic metals that we tested were about right where the measured ones are large, but 1 to 2 μB too high where those are about 2 μB or less. Plain r²SCAN also gives moments, small or large, to many metals that have no magnetic order."], "caution": "Some of these results are doubtful; see the notes after them.", "values": {"magnetic_order": "antiferromagnetic", "kind_of_order_is_decided_in_this_method": true, "net_moment_μB_per_formula_unit": 0.0, "site_moments_μB": {"V": [1.86, -1.86]}, "with_spin_orbit": {"sizes_of_spin_moments_μB": {"V": 1.85}}, "without_it_on_the_same_k_points": {"sizes_of_spin_moments_μB": {"V": 1.85}}, "list_of_orders": [{"order": "the ground state's order (spins opposed in all of the V–V pairs at 3.82 Å, all at 3.93 Å and none at 7.95 Å)", "energy_meV_per_magnetic_atom": -93}, {"order": "spins opposed in all of the V–V pairs at 3.82 Å, all at 3.93 Å and all at 7.95 Å", "energy_meV_per_magnetic_atom": -83}, {"order": "spins opposed in all of the V–V pairs at 3.82 Å, none at 3.93 Å and none at 7.95 Å", "energy_meV_per_magnetic_atom": -79}, {"order": "spins opposed in all of the V–V pairs at 3.82 Å, none at 3.93 Å and all at 7.95 Å", "energy_meV_per_magnetic_atom": -77}, {"order": "parallel spins", "energy_meV_per_magnetic_atom": 0}]}, "structure": {"cell": {"a": 3.928, "c": 11.793}, "sites": [["V", "2g", 0, 0, 0.3398], ["Pd", "1c", 0.5, 0.5, 0], ["Pd", "2e", 0, 0.5, 0.5], ["Pd", "2h", 0.5, 0.5, 0.3366], ["Pd", "4i", 0, 0.5, 0.1753], ["Sb", "1a", 0, 0, 0]], "relaxed_in": "r²SCAN", "starting_structure": "a calculated one from the Alexandria database"}, "ground_state": {"method": "r²SCAN", "program": "dft", "energy_above_hull_meV_per_atom": 24}, "notes_on_the_results": {"notes": ["By their coarse meshes of k-points, the list's energies can be several meV off.", "Spins are opposed in all of the V–V pairs at 3.78 Å and in all at 3.93 Å.", "This is the lowest state found from 13 collinear starts. The list's distances and energies, per V, are from rougher runs with fewer k-points, on the structure relaxed from parallel spins. With the two compared states relaxed and with the full k-points, this state lies 10.0 meV per V below parallel spins. The list leaves out further states, from −68 up.", "The list's differences are far larger than the final runs', so its states probably have other fillings of the orbitals, and those differences aren't couplings of the spins."]}}